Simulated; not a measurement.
{"formula": "ZrCl4", "space_group": "P2/c", "property": "phonon spectrum", "method": {"name": "harmonic phonons by finite displacements in r²SCAN+rVV10", "program": "The DFT code for the forces and phonopy 4.13 for the interpolation, with our own scripts for the force constants and sums", "known_error": "In our tests of r²SCAN on insulators without moments, the highest optical frequency at Γ, without any longitudinal shift, was typically 1.3% from the measured one (91 crystals) and the entropy at 298 K 1.2% (62), with nine in ten within about 6 and 4%, but one soft polar mode was 30% too low."}, "notes": ["The force constants are from frozen waves at 8 distinct wavevectors, on a superlattice that is at least 12 Å across.", "The LO–TO splitting is from Born charges and ε∞ found by perturbation theory with r²SCAN.", "The optical frequencies at Γ are without the shift of the longitudinal modes.", "The sums over the modes are given whether or not the crystal survives to each temperature, and leave out anharmonicity and thermal expansion.", "An instability between the calculated wavevectors could be missed, as could a weak one to a uniform strain.", "The Debye temperature is that of a Debye spectrum with the same mean frequency, and can lie far from the usual one, which rests on the sound waves.", "Wavevectors q are in the reciprocal axes of the conventional cell.", "The remaining notes are on the crystal's structure and ground state.", "The gap of a halide in r²SCAN+rVV10 is typically 25 to 35% too narrow, by our tests."], "caution": "Some of these results are doubtful; see the notes after them.", "values": {"has_imaginary_modes": false, "highest_frequency_cm-1": 432, "optical_frequencies_at_gamma_cm-1": [47, 54, 81, 81, 87, 95, 96, 96, 107, 121, 127, 132, 140, 147, 155, 191, 206, 221, 225, 284, 286, 289, 306, 383, 391, 395, 405], "highest_longitudinal_frequency_at_gamma_cm-1": 432, "frequencies_at_zone_boundary_cm-1": {"q = (1/2, 0, 0)": [22, 27, 50, 55, 66, 75, 79, 91, 94, 94, 95, 107, 120, 126, 127, 138, 145, 155, 194, 209, 219, 222, 280, 292, 296, 305, 383, 387, 397, 428], "q = (0, 1/2, 0)": [28, 35, 36, 43, 67, 71, 80, 81, 86, 94, 100, 111, 120, 133, 134, 137, 144, 155, 192, 205, 221, 230, 284, 287, 307, 307, 387, 390, 404, 414], "q = (1/2, 1/2, 1/2)": [38, 38, 51, 51, 72, 72, 87, 87, 101, 101, 107, 107, 114, 114, 134, 134, 143, 143, 212, 212, 221, 221, 289, 289, 306, 306, 389, 389, 401, 401], "q = (1/2, 1/2, 0)": [38, 42, 49, 51, 75, 76, 77, 80, 89, 102, 103, 104, 121, 126, 129, 133, 145, 153, 195, 208, 219, 226, 280, 297, 299, 306, 389, 398, 400, 406], "q = (0, 0, 1/2)": [40, 40, 53, 53, 73, 73, 89, 89, 95, 95, 106, 106, 118, 118, 133, 133, 146, 146, 215, 215, 220, 220, 287, 287, 306, 306, 392, 392, 408, 408], "q = (0, 1/2, 1/2)": [43, 43, 54, 54, 75, 75, 87, 87, 99, 99, 105, 105, 116, 116, 134, 134, 144, 144, 215, 215, 221, 221, 285, 285, 303, 303, 386, 386, 408, 408], "q = (1/2, 0, 1/2)": [47, 47, 54, 54, 70, 70, 87, 87, 92, 92, 104, 104, 115, 115, 135, 135, 148, 148, 212, 212, 220, 220, 290, 290, 311, 311, 389, 389, 399, 399]}, "dispersion_cm-1": {"(ζ, 0, 0)": {"ζ = 0": [0, 0, 0, 47, 54, 81, 81, 87, 95, 96, 96, 107, 122, 127, 132, 140, 147, 155, 192, 206, 221, 225, 284, 289, 290, 306, 383, 391, 405, 426], "ζ = 1/4*": [15, 18, 38, 48, 60, 78, 80, 90, 93, 96, 96, 107, 123, 124, 130, 139, 146, 155, 193, 207, 220, 224, 281, 290, 294, 305, 383, 389, 401, 427], "ζ = 1/2": [22, 27, 50, 55, 66, 75, 79, 91, 94, 94, 95, 107, 120, 126, 127, 138, 145, 155, 194, 209, 219, 222, 280, 292, 296, 305, 383, 387, 397, 428]}, "(0, ζ, 0)": {"ζ = 0": [0, 0, 0, 47, 54, 81, 81, 87, 95, 96, 96, 107, 121, 131, 132, 140, 147, 156, 191, 206, 221, 231, 284, 286, 306, 308, 391, 395, 405, 413], "ζ = 1/4*": [16, 22, 29, 44, 59, 80, 83, 84, 84, 96, 100, 110, 120, 131, 134, 139, 146, 155, 191, 206, 221, 231, 284, 287, 306, 307, 389, 392, 404, 414], "ζ = 1/2": [28, 35, 36, 43, 67, 71, 80, 81, 86, 94, 100, 111, 120, 133, 134, 137, 144, 155, 192, 205, 221, 230, 284, 287, 307, 307, 387, 390, 404, 414]}, "(0, 0, ζ)": {"ζ = 0": [0, 0, 0, 47, 56, 81, 81, 87, 95, 96, 99, 107, 127, 132, 138, 140, 147, 155, 206, 209, 221, 225, 284, 289, 306, 319, 383, 391, 405, 420], "ζ = 1/4*": [23, 25, 43, 53, 60, 76, 88, 89, 95, 96, 101, 105, 120, 127, 136, 142, 145, 150, 209, 212, 220, 224, 285, 288, 305, 314, 384, 397, 401, 417], "ζ = 1/2": [40, 40, 53, 53, 73, 73, 89, 89, 95, 95, 106, 106, 118, 118, 133, 133, 146, 146, 215, 215, 220, 220, 287, 287, 306, 306, 392, 392, 408, 408]}}, "density_of_states": {"bin_width_cm-1": 25, "percent_of_modes": [1, 8, 8, 16, 11, 13, 2, 1, 11, 2, 0, 8, 5, 0, 0, 8, 5, 0]}, "mean_frequency_cm-1": 177, "mean_frequency_by_element_cm-1": {"Zr": 179, "Cl": 177}, "debye_temperature_of_the_mean_frequency_K": 340, "widest_gap_cm-1": 48, "branch_groups": [{"branches": 18, "range_cm-1": [0, 156], "kinetic_energy_percent": {"Cl": 79, "Zr": 21}}, {"branches": 4, "range_cm-1": [191, 231], "kinetic_energy_percent": {"Cl": 94}}, {"branches": 4, "range_cm-1": [279, 344], "kinetic_energy_percent": {"Cl": 80, "Zr": 20}}, {"branches": 4, "range_cm-1": [382, 432], "kinetic_energy_percent": {"Cl": 72, "Zr": 28}}], "zero_point_energy_meV_per_atom": 33.0, "vibrational_free_energy_meV_per_atom": {"50 K": 32, "100 K": 27, "200 K": 5, "298 K": -27, "600 K": -168, "1000 K": -414}, "vibrational_entropy_J_per_K_mol_atoms": {"50 K": 5.7, "100 K": 14.2, "200 K": 27.0, "298 K": 35.9, "600 K": 52.5, "1000 K": 65.1}, "isochoric_heat_capacity_J_per_K_mol_atoms": {"50 K": 8.9, "100 K": 15.5, "200 K": 21.1, "298 K": 23.0, "600 K": 24.4, "1000 K": 24.8}, "isochoric_specific_heat_at_298_K_J_per_g_K": 0.494, "mean_on_site_force_constant_N_per_m": {"Zr": 267, "Cl": 91}, "rms_displacement_along_one_axis_at_298_K_Å": null, "rms_displacement_along_one_axis_at_0_K_Å": {"Zr": 0.046, "Cl": 0.066}, "rms_displacement_by_axis_at_298_K_Å": null}, "measured": ["The measured heat capacity is 23.96 J/(K·mol of atoms), at 298.15 K (quoted by the CRC Handbook of Chemistry and Physics, 2000).", "The measured standard entropy is 36.32 J/(K·mol of atoms), at 298.15 K (quoted by the CRC Handbook of Chemistry and Physics, 2000).", "A measured heat capacity is at constant pressure, and so tends to lie above one at constant volume. It also includes any share of the spins and of the conduction electrons.", "A measured entropy includes any share of the spins and of the conduction electrons, and what expansion adds, which a value at a fixed volume leaves out.", "Measured: heat capacity 28.7 cal/(mol K) (298 K).", "Measured: heat capacity 119.8 J/(mol K) (298.15 K, evaluated compilation).", "Measured: standard entropy 186 J/(mol K) (monoclinic).", "Measured: standard entropy 181.6 J/(mol K) (single crystal, 298 K).", "Measured: standard entropy 43.4 cal/(mol K) (298 K)."], "structure": {"cell": {"a": 6.307, "b": 7.341, "c": 6.214, "beta": 109.05}, "sites": [["Zr", "2e", 0, 0.1672, 0.25], ["Cl", "4g", 0.2306, 0.1093, 0.9973], ["Cl", "4g", 0.2572, 0.3684, 0.4852]], "relaxed_in": "r²SCAN+rVV10", "starting_structure": "a measured one from the Crystallography Open Database"}, "ground_state": {"method": "r²SCAN+rVV10", "program": "dft", "energy_above_hull_meV_per_atom": 0, "magnetic_order": "none"}, "notes_on_the_results": {"notes": ["The zone's boundary is listed only where a wave doubles the cell. The softest mode there has 58% of its kinetic energy on Cl and 42% on Zr, and moves the atoms mostly along c.", "In the interpolation, a few waves near zero frequency give 17% of the atoms' mass-weighted mean square displacement when warm. So the displacements at 298 K are unsettled and may be far off, and those at 0 K and the sums at 50 to 200 K are less sure than the rest.", "The displacements at 0 K are rough, since they rest on long waves that slide layers, chains or molecules past one another.", "The dispersion's lines are in the reciprocal axes of the conventional cell, and run from Γ up to the wave that doubles the primitive cell. A point with * is interpolated, which is least sure for the lowest branches, and can make a real mode imaginary. At ζ = 0 the longitudinal modes have their shift for that direction. Here the interpolation may well make the lowest modes too soft."]}, "run_times": {"this_property": ["r²SCAN+rVV10 single point, 17 runs (10 atoms, 48 k-points): 15 to 28 s each on 4 vCPUs (AMD EPYC), summing to 6.2 min.", "r²SCAN+rVV10 single point, 56 runs (20 atoms, 24 k-points): 9 to 20 s each on 16 vCPUs (AMD EPYC), summing to 11 min.", "r²SCAN DFPT permittivity and Born charges with their ground state (10 atoms, 45 k-points, further k-points of its own for the field's response): 8 s on 16 vCPUs (AMD EPYC).", "phonopy, phonon spectrum and thermal properties from given force constants (10 atoms): 3 s on 4 vCPUs (AMD EPYC).", "phonopy, phonon density of states from given force constants (10 atoms): 2 s on 4 vCPUs (AMD EPYC).", "phonopy, phonon dispersion from given force constants (10 atoms): 2 s on 4 vCPUs (AMD EPYC).", "Together these used 3.5 vCPU-hours."]}}